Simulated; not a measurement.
{"material": "La₀.₅Y₀.₅AlO₃/LaAl₀.₇₅Sc₀.₂₅O₃ on LaAl₀.₇₅Sc₀.₂₅O₃(001)", "family": "junctions of perovskite oxides", "design": {"substrate": "LaAl0.75Sc0.25O3", "face": "001", "first": "La0.5Y0.5AlO3", "second": "LaAl0.75Sc0.25O3"}, "junction": "La₀.₅Y₀.₅AlO₃/LaAl₀.₇₅Sc₀.₂₅O₃ on LaAl₀.₇₅Sc₀.₂₅O₃(001)", "structure": "perovskite", "substrate": "LaAl₀.₇₅Sc₀.₂₅O₃", "face": "(001)", "method": {"program": "dft", "version": "0.2.0 for most permittivities and relaxations of superlattices", "settings": "PAW at 520 eV. Each layer is relaxed in r²SCAN as a strained bulk crystal. Its band edges are those of a dielectric-dependent hybrid, which is PBE0 with its share of exact exchange set once to the inverse of the layer's electronic permittivity in r²SCAN. r²SCAN adds the shifts from a finer k-mesh and from spin–orbit coupling. The potentials at the atoms of an r²SCAN superlattice line up the two layers, whose middles are held while the interfaces relax, and the barriers are the mean of its two interfaces'."}, "check_against_measurements": {"summary": "The barrier for holes was compared with five measured junctions (Schafranek et al., 2011; Treske et al., 2015; Baniecki et al., 2017; Kim et al., 2019; Hoffmann et al., 2026), which are too few for a verdict. Two of the five are photoemission values that their authors think 0.3 and 0.4 eV too small, and two more junctions were left out since laboratories disagree. Its mean error was 0.58 eV in a value, more than the measured values' mean size of 0.34 eV, and 0.43 eV in a change between two junctions, which beats predicting no change (0.73 eV) only through one of the five. Two barriers calculated as 1.1 eV were measured as 0.16 and 0.30 eV, and one calculated as −0.54 eV as 0.15 eV. HSE06, which hadn't been chosen beforehand, did better on the same five, with 0.37 eV in a value and 0.16 eV in a change. The barrier for electrons did worse than predicting no change, with a mean error of 1.2 eV on six junctions, whose values were derived from valence offsets and gaps, or from tunnelling fits that their authors call underestimates (Kim et al., 2017 and 2019; Cho et al., 2021). Alloys and the gaps are unchecked.", "properties": {"barrier for holes": {"bar": "missed, with too few cases, an error in a change of 0.43 eV, against a bar of 0.35 and 0.73 for predicting no change, and an error in a value of 0.58 eV, against a bar of 0.17", "least_change_taken_as_resolved": "0.75 eV"}}, "failed": {"barrier for electrons": "an error in a change of 0.83 eV, against a bar of 0.13 and 0.27 for predicting no change"}}, "warnings": "An alloy is one small ordered cell, the interfaces are undoped, and the atoms don't vibrate. Whether a layer could be grown, or would relax its strain, separate or take another structure, is untested. Each bulk layer keeps a centre of inversion, so a ferroelectric is calculated unpolarised. The superlattice's free planes can polarise. In five junctions with a titanate, barring their moves in the plane changed the r²SCAN line-up by up to 0.05 eV. Relaxed in the DFT code's r²SCAN, eleven alloys' lattice constants lay from 0.1% below to 0.8% above the interpolated ones, so an alloy's strains can be out by that much. Two B cations in equal amounts are in rock-salt order, whose gap may be far from a random alloy's. The layers share an AO plane at one interface and a BO₂ plane at the other, and the barriers are the mean of the two. Those planes leave no charge even where the cations' valences differ, so any electron gas is left out.", "definitions": "The barrier for electrons is the second layer's conduction edge less the first's, and that for holes is the first's valence edge less the second's. Of the four methods, the last is the result, and the only one that the check against measurements speaks of. The substrate only sets the lattice in the plane. Strain is positive under tension, against a lattice that in an alloy is interpolated linearly between calculated ones.", "barriers_from_the_first_layer_into_the_second_eV": {"r²SCAN": {"electrons": -0.396, "holes": 0.049}, "HSE06": {"electrons": -0.401, "holes": -0.003}, "dielectric-dependent hybrid": {"electrons": -0.466, "holes": -0.121}, "that hybrid with spin–orbit coupling": {"electrons": -0.465, "holes": -0.139}}, "calculated_alignment": "straddling (type I)", "layers": [{"material": "La₀.₅Y₀.₅AlO₃", "is_an_ordered_model_of_an_alloy": true, "strains_along_the_cell_vectors_in_the_plane_percent": [2.89, 2.89], "principal_strains_in_the_plane_percent": [2.89, 2.89], "strain_along_the_growth_percent": -2.03, "mean_bonds_A": {"Al–O": 1.932}, "mean_B_O_B_angles_degrees": {"in the plane": 160.1, "across the plane": 155.7}, "electronic_permittivity_r2scan": 4.12, "share_of_exact_exchange": 0.243, "orbitals_of_the_edges_r2scan": {"valence": {"O 2p": 0.941, "La 5p": 0.012, "La 5d": 0.032, "Y 4d": 0.008}, "conduction": {"O 2s": 0.04, "O 2p": 0.086, "La 5d": 0.487, "La 4f": 0.046, "Y 4d": 0.336}}, "gap_eV": {"r²SCAN": 4.836, "HSE06": 5.846, "dielectric-dependent hybrid": 6.538, "that hybrid with spin–orbit coupling": 6.538}, "structure_before_relaxing_A": {"symbols": ["O", "O", "O", "O", "O", "O", "O", "O", "O", "O", "O", "O", "Al", "Al", "Al", "Al", "La", "Y", "La", "Y"], "cell": [[5.455, 0.0, 0.0], [0.0, 5.455, 0.0], [0.0, 0.0, 7.370119]], "positions": [[1.227375, 1.500125, -0.184281], [3.954875, 1.227375, 0.184281], [1.500125, 4.227625, -0.184281], [4.227625, 3.954875, 0.184281], [0.272708, 0.0, 1.84253], [2.454792, 2.7275, 1.84253], [1.227375, 1.500125, 3.869341], [3.954875, 1.227375, 3.500778], [1.500125, 4.227625, 3.869341], [4.227625, 3.954875, 3.500778], [-0.272708, 0.0, 5.527589], [3.000208, 2.7275, 5.527589], [0.0, 0.0, 0.0], [2.7275, 2.7275, 0.0], [0.0, 0.0, 3.685059], [2.7275, 2.7275, 3.685059], [2.7275, 0.0, 1.84253], [0.0, 2.7275, 1.84253], [2.7275, 0.0, 5.527589], [0.0, 2.7275, 5.527589]]}, "structure_after_relaxing_A": {"symbols": ["O", "O", "O", "O", "O", "O", "O", "O", "O", "O", "O", "O", "Al", "Al", "Al", "Al", "La", "Y", "La", "Y"], "cell": [[5.455, 0.0, 0.0], [0.0, 5.455, 0.0], [0.0, 0.0, 7.344791]], "positions": [[1.187902, 1.544479, 7.044234], [3.974846, 1.242268, 0.230252], [1.480154, 4.212732, 7.114539], [4.267098, 3.910521, 0.300557], [0.326287, 0.1651, 1.836198], [2.303827, 2.718156, 1.836198], [1.187902, 1.544479, 3.972953], [3.974846, 1.242268, 3.442144], [1.480154, 4.212732, 3.902648], [4.267098, 3.910521, 3.371838], [5.128713, -0.1651, 5.508593], [3.151173, 2.736844, 5.508593], [0.0, -0.0, -0.0], [2.7275, 2.7275, -0.0], [0.0, -0.0, 3.672396], [2.7275, 2.7275, 3.672396], [2.750716, -0.132152, 1.836198], [-0.018678, 2.515026, 1.836198], [2.704284, 0.132152, 5.508593], [0.018678, 2.939974, 5.508593]]}}, {"material": "LaAl₀.₇₅Sc₀.₂₅O₃", "is_an_ordered_model_of_an_alloy": true, "strains_along_the_cell_vectors_in_the_plane_percent": [0.0, 0.0], "principal_strains_in_the_plane_percent": [0.0, 0.0], "strain_along_the_growth_percent": 0.28, "mean_bonds_A": {"Al–O": 1.918, "Sc–O": 2.054}, "mean_B_O_B_angles_degrees": {"in the plane": 162.6, "across the plane": 165.8}, "electronic_permittivity_r2scan": 4.49, "share_of_exact_exchange": 0.223, "orbitals_of_the_edges_r2scan": {"valence": {"O 2p": 0.975, "La 5p": 0.013, "La 4f": 0.007}, "conduction": {"O 2s": 0.048, "O 2p": 0.045, "Sc 3d": 0.005, "La 5d": 0.798, "La 4f": 0.103}}, "gap_eV": {"r²SCAN": 4.489, "HSE06": 5.442, "dielectric-dependent hybrid": 5.95, "that hybrid with spin–orbit coupling": 5.934}, "structure_before_relaxing_A": {"symbols": ["O", "O", "O", "O", "O", "O", "O", "O", "O", "O", "O", "O", "Al", "Al", "Al", "Sc", "La", "La", "La", "La"], "cell": [[5.455, 0.0, 0.0], [0.0, 5.455, 0.0], [0.0, 0.0, 7.715]], "positions": [[1.227375, 1.500125, -0.192863], [3.954875, 1.227375, 0.192863], [1.500125, 4.227625, -0.192863], [4.227625, 3.954875, 0.192863], [0.272766, 0.0, 1.92875], [2.454734, 2.7275, 1.92875], [1.227375, 1.500125, 4.050363], [3.954875, 1.227375, 3.664637], [1.500125, 4.227625, 4.050363], [4.227625, 3.954875, 3.664637], [-0.272766, 0.0, 5.78625], [3.000266, 2.7275, 5.78625], [0.0, 0.0, 0.0], [2.7275, 2.7275, 0.0], [0.0, 0.0, 3.8575], [2.7275, 2.7275, 3.8575], [2.7275, 0.0, 1.92875], [0.0, 2.7275, 1.92875], [2.7275, 0.0, 5.78625], [0.0, 2.7275, 5.78625]]}, "structure_after_relaxing_A": {"symbols": ["O", "O", "O", "O", "O", "O", "O", "O", "O", "O", "O", "O", "Al", "Al", "Al", "Sc", "La", "La", "La", "La"], "cell": [[5.455, 0.0, 0.0], [0.0, 5.455, 0.0], [-0.006504, 0.053636, 7.736385]], "positions": [[1.435989, 1.328156, 7.519598], [4.182987, 1.446233, 0.086456], [1.265509, 4.062403, 7.64993], [4.012507, 4.18048, 0.216788], [0.221781, 0.119049, 1.905004], [2.511559, 2.645887, 1.833082], [1.045246, 1.580172, 4.073898], [3.896741, 1.071463, 3.769701], [1.551755, 4.437173, 3.966685], [4.403251, 3.928464, 3.662487], [5.226715, -0.065413, 5.831381], [2.936937, 2.862749, 5.903304], [-0.0, -0.0, -0.0], [2.7275, 2.7275, 0.0], [-0.003252, 0.026818, 3.868193], [2.724248, 2.754318, 3.868193], [2.721684, 0.005462, 1.889755], [0.008209, 2.706698, 1.873602], [2.726812, 0.048174, 5.846631], [-0.014712, 2.801938, 5.862783]]}}], "superlattice": {"thicknesses_A": {"La₀.₅Y₀.₅AlO₃": 20.2, "LaAl₀.₇₅Sc₀.₂₅O₃": 25.1}, "atoms_held": [1, 3, 6, 8, 11, 14, 17, 20, 23, 26, 29, 31, 34, 36, 39, 42, 45, 48, 51, 53, 56, 59, 63, 66, 70, 73, 76, 79, 82, 85, 89, 92, 95, 98, 102, 105, 108, 111, 115, 118], "structure_before_relaxing_A": {"symbols": ["O", "O", "O", "O", "O", "O", "O", "O", "O", "O", "O", "O", "O", "O", "O", "O", "O", "O", "O", "O", "O", "O", "O", "O", "O", "O", "O", "O", "O", "O", "O", "O", "O", "Al", "Al", "Al", "Al", "Al", "Al", "Al", "Al", "Al", "Al", "Al", "La", "La", "La", "Y", "Y", "Y", "La", "La", "Y", "Y", "Y", "O", "O", "O", "O", "O", "O", "O", "O", "O", "O", "O", "O", "O", "O", "O", "O", "O", "O", "O", "O", "O", "O", "O", "O", "O", "O", "O", "O", "O", "O", "O", "O", "O", "O", "O", "O", "O", "O", "O", "Al", "Al", "Al", "Al", "Al", "Al", "Al", "Al", "Al", "Al", "Sc", "Sc", "Sc", "La", "La", "La", "La", "La", "La", "La", "La", "La", "La", "La", "La", "La"], "cell": [[5.455, 0.0, 0.0], [0.0, 5.455, 0.0], [-0.021138, 0.174317, 45.341426]], "positions": [[1.166764, 1.718796, 45.040869], [1.187902, 1.544479, 7.044234], [1.187902, 1.544479, 14.389025], [3.974846, 1.242268, 7.575043], [3.974846, 1.242268, 14.919834], [1.459016, 4.387049, 45.111174], [1.480154, 4.212732, 7.114539], [1.480154, 4.212732, 14.45933], [4.267098, 3.910521, 7.645348], [4.267098, 3.910521, 14.990139], [0.326287, 0.1651, 1.836198], [0.326287, 0.1651, 9.180989], [0.326287, 0.1651, 16.52578], [2.303827, 2.718156, 1.836198], [2.303827, 2.718156, 9.180989], [2.303827, 2.718156, 16.52578], [1.187902, 1.544479, 3.972953], [1.187902, 1.544479, 11.317744], [1.187902, 1.544479, 18.662535], [3.974846, 1.242268, 3.442144], [3.974846, 1.242268, 10.786935], [3.974846, 1.242268, 18.131726], [1.480154, 4.212732, 3.902648], [1.480154, 4.212732, 11.247439], [1.480154, 4.212732, 18.59223], [4.267098, 3.910521, 3.371838], [4.267098, 3.910521, 10.716629], [4.267098, 3.910521, 18.06142], [5.128713, 5.2899, 5.508593], [5.128713, 5.2899, 12.853384], [3.151173, 2.736844, 5.508593], [3.151173, 2.736844, 12.853384], [3.151173, 2.736844, 20.198175], [0.0, -0.0, -0.0], [0.0, 5.455, 7.344791], [0.0, 5.455, 14.689582], [2.7275, 2.7275, 7.344791], [2.7275, 2.7275, 14.689582], [0.0, 5.455, 3.672396], [0.0, 5.455, 11.017187], [0.0, 5.455, 18.361978], [2.7275, 2.7275, 3.672396], [2.7275, 2.7275, 11.017187], [2.7275, 2.7275, 18.361978], [2.750716, 5.322848, 1.836198], [2.750716, 5.322848, 9.180989], [2.750716, 5.322848, 16.52578], [5.436322, 2.515026, 1.836198], [5.436322, 2.515026, 9.180989], [5.436322, 2.515026, 16.52578], [2.704284, 0.132152, 5.508593], [2.704284, 0.132152, 12.853384], [0.018678, 2.939974, 5.508593], [0.018678, 2.939974, 12.853384], [0.018678, 2.939974, 20.198175], [1.440867, 1.287929, 21.915484], [1.434363, 1.341565, 29.651869], [1.427859, 1.395201, 37.388254], [4.181361, 1.459642, 22.218727], [4.174857, 1.513278, 29.955112], [4.168353, 1.566914, 37.691497], [4.182987, 1.446233, 0.086456], [1.270387, 4.022176, 22.045816], [1.263883, 4.075812, 29.782201], [1.257379, 4.129448, 37.518586], [4.010881, 4.193889, 22.349059], [4.004377, 4.247525, 30.085444], [3.997873, 4.301161, 37.821829], [4.012507, 4.18048, 0.216788], [0.220155, 0.132458, 24.037275], [0.213651, 0.186094, 31.77366], [0.207147, 0.23973, 39.510045], [2.509933, 2.659296, 23.965353], [2.503429, 2.712932, 31.701738], [2.496925, 2.766568, 39.438123], [1.04362, 1.593581, 26.206169], [1.037116, 1.647217, 33.942554], [1.030612, 1.700853, 41.678939], [3.895115, 1.084872, 25.901972], [3.888611, 1.138508, 33.638357], [3.882107, 1.192144, 41.374742], [1.550129, 4.450582, 26.098956], [1.543625, 4.504218, 33.835341], [1.537121, 4.557854, 41.571726], [4.401625, 3.941873, 25.794758], [4.395121, 3.995509, 33.531143], [4.388617, 4.049145, 41.267528], [5.231593, 5.34936, 20.227267], [5.225089, 5.402996, 27.963652], [5.218585, 5.456632, 35.700037], [5.212081, 5.510268, 43.436422], [2.935311, 2.876158, 28.035575], [2.928807, 2.929794, 35.77196], [2.922303, 2.98343, 43.508345], [-0.001626, 5.468409, 22.132271], [-0.00813, 5.522045, 29.868656], [-0.014634, 5.575681, 37.605041], [2.725874, 2.740909, 22.132271], [2.71937, 2.794545, 29.868656], [2.712866, 2.848181, 37.605041], [2.7275, 2.7275, -0.0], [-0.004878, 5.495227, 26.000464], [-0.011382, 5.548863, 33.736849], [-0.017886, 5.602499, 41.473234], [2.722622, 2.767727, 26.000464], [2.716118, 2.821363, 33.736849], [2.709614, 2.874999, 41.473234], [2.720058, 5.473871, 24.022026], [2.713554, 5.527507, 31.758411], [2.70705, 5.581143, 39.494796], [0.006583, 2.720107, 24.005873], [7.9e-05, 2.773743, 31.742258], [-0.006425, 2.827379, 39.478643], [2.73169, 5.462947, 20.242517], [2.725186, 5.516583, 27.978902], [2.718682, 5.570219, 35.715287], [2.712178, 0.168855, 43.451672], [5.438662, 2.815347, 27.995054], [5.432158, 2.868983, 35.731439], [5.425654, 2.922619, 43.467824]]}, "structure_after_relaxing_A": {"symbols": ["O", "O", "O", "O", "O", "O", "O", "O", "O", "O", "O", "O", "O", "O", "O", "O", "O", "O", "O", "O", "O", "O", "O", "O", "O", "O", "O", "O", "O", "O", "O", "O", "O", "Al", "Al", "Al", "Al", "Al", "Al", "Al", "Al", "Al", "Al", "Al", "La", "La", "La", "Y", "Y", "Y", "La", "La", "Y", "Y", "Y", "O", "O", "O", "O", "O", "O", "O", "O", "O", "O", "O", "O", "O", "O", "O", "O", "O", "O", "O", "O", "O", "O", "O", "O", "O", "O", "O", "O", "O", "O", "O", "O", "O", "O", "O", "O", "O", "O", "O", "Al", "Al", "Al", "Al", "Al", "Al", "Al", "Al", "Al", "Al", "Sc", "Sc", "Sc", "La", "La", "La", "La", "La", "La", "La", "La", "La", "La", "La", "La", "La"], "cell": [[5.455, 0.0, 0.0], [0.0, 5.455, 0.0], [-0.021138, 0.174317, 45.341426]], "positions": [[1.321225, 1.557717, 45.083871], [1.187902, 1.544479, 7.044234], [1.185302, 1.548249, 14.396726], [3.974846, 1.242268, 7.575043], [3.970703, 1.239928, 14.932235], [1.407862, 4.310994, 45.138562], [1.480154, 4.212732, 7.114539], [1.483246, 4.217029, 14.46999], [4.267098, 3.910521, 7.645348], [4.269575, 3.909523, 15.002549], [0.3174, 0.156451, 1.844973], [0.326287, 0.1651, 9.180989], [0.325232, 0.172429, 16.548313], [2.314318, 2.699602, 1.845631], [2.303827, 2.718156, 9.180989], [2.304584, 2.722035, 16.546885], [1.169739, 1.561603, 3.971756], [1.187902, 1.544479, 11.317744], [1.177533, 1.565044, 18.694259], [3.963158, 1.234967, 3.442385], [3.974846, 1.242268, 10.786935], [3.960111, 1.232913, 18.173107], [1.4909, 4.224742, 3.891499], [1.480154, 4.212732, 11.247439], [1.49769, 4.232743, 18.624685], [4.273838, 3.901304, 3.373365], [4.267098, 3.910521, 10.716629], [4.288893, 3.896132, 18.090618], [5.129219, 5.288243, 5.507606], [5.128713, 5.2899, 12.853384], [3.149174, 2.738058, 5.508965], [3.151173, 2.736844, 12.853384], [3.140638, 2.766455, 20.230016], [0.018465, -0.02893, -0.007294], [0.0, 5.455, 7.344791], [0.000692, 5.455313, 14.700451], [2.7275, 2.7275, 7.344791], [2.726934, 2.727368, 14.700093], [-0.003861, 5.451284, 3.670274], [0.0, 5.455, 11.017187], [0.004013, 5.46253, 18.395347], [2.729939, 2.736935, 3.673452], [2.7275, 2.7275, 11.017187], [2.724862, 2.722632, 18.392392], [2.744969, 5.35684, 1.797694], [2.750716, 5.322848, 9.180989], [2.754898, 5.317531, 16.55357], [5.44048, 2.52396, 1.868043], [5.436322, 2.515026, 9.180989], [5.435138, 2.511921, 16.540221], [2.701589, 0.13572, 5.501341], [2.704284, 0.132152, 12.853384], [0.01728, 2.941821, 5.515818], [0.018678, 2.939974, 12.853384], [0.016234, 2.934325, 20.207291], [1.25361, 1.481209, 21.790436], [1.434363, 1.341565, 29.651869], [1.419775, 1.402827, 37.383596], [4.019759, 1.323296, 22.289166], [4.174857, 1.513278, 29.955112], [4.156177, 1.552811, 37.709589], [4.092927, 1.334216, 0.203724], [1.367387, 4.136954, 21.882923], [1.263883, 4.075812, 29.782201], [1.266599, 4.136813, 37.499885], [4.117253, 4.076498, 22.345339], [4.004377, 4.247525, 30.085444], [4.010058, 4.288101, 37.825159], [4.195874, 3.990246, 0.28902], [0.292653, 0.112973, 23.987212], [0.213651, 0.186094, 31.77366], [0.240113, 0.224147, 39.508127], [2.43931, 2.72136, 23.922264], [2.503429, 2.712932, 31.701738], [2.470107, 2.787134, 39.439966], [1.065665, 1.568103, 26.207379], [1.037116, 1.647217, 33.942554], [1.056961, 1.673281, 41.703097], [3.924456, 1.102275, 25.832473], [3.888611, 1.138508, 33.638357], [3.908247, 1.220353, 41.308788], [1.534064, 4.428358, 26.13375], [1.543625, 4.504218, 33.835341], [1.502821, 4.529802, 41.625743], [4.383214, 3.960003, 25.746039], [4.395121, 3.995509, 33.531143], [4.359769, 4.078392, 41.245275], [5.139329, 5.305903, 20.229929], [5.203232, 5.406872, 27.954122], [5.218585, 5.456632, 35.700037], [5.139775, 5.532288, 43.447879], [2.949729, 2.862445, 28.022163], [2.928807, 2.929794, 35.77196], [2.995583, 2.917068, 43.516699], [-0.017833, 5.489783, 22.090942], [-0.00813, 5.522045, 29.868656], [-0.008612, 5.571075, 37.604439], [2.725581, 2.756142, 22.062286], [2.71937, 2.794545, 29.868656], [2.70677, 2.849104, 37.60625], [2.729969, 2.705596, 0.023321], [0.005148, 5.488172, 25.98501], [-0.011382, 5.548863, 33.736849], [-0.025197, 5.605505, 41.467873], [2.716723, 2.762253, 25.973044], [2.716118, 2.821363, 33.736849], [2.715649, 2.877913, 41.477752], [2.747009, 5.422336, 24.015646], [2.713554, 5.527507, 31.758411], [2.710871, 5.57443, 39.486043], [-0.006729, 2.686022, 23.950385], [7.9e-05, 2.773743, 31.742258], [-0.013049, 2.821286, 39.484889], [2.708472, 5.559244, 20.277773], [2.724883, 5.519588, 27.974006], [2.718682, 5.570219, 35.715287], [2.689998, 0.211884, 43.422576], [5.443815, 2.816307, 27.978705], [5.432158, 2.868983, 35.731439], [5.440427, 2.947899, 43.485943]]}}, "run_times": ["r²SCAN relaxation of a strained layer in the DFT code, 4 runs (20 atoms): 36 to 76 s each on 16 vCPUs (AMD EPYC, Intel Xeon).", "r²SCAN bands and permittivity of a strained layer in the DFT code, 2 runs (20 atoms): 66 to 75 s each on 16 vCPUs (AMD EPYC, Intel Xeon).", "r²SCAN, HSE06, dielectric-dependent hybrid and spin–orbit levels of a strained layer in the DFT code, 2 runs (20 atoms): 95 to 121 s each on 16 vCPUs (AMD EPYC, Intel Xeon).", "r²SCAN relaxation of the superlattice (120 atoms): 250 s on 16 vCPUs (Intel Xeon)."]}